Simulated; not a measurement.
{"formula": "CoPdPtAu", "space_group": "P4mm", "property": "electric field gradients and quadrupole couplings", "method": {"name": "r²SCAN", "program": "our DFT code", "known_error": "In our tests on 74 crystals, none a known magnet or with a U, 83 quadrupole couplings lay typically 10% from the measured ones, but small ones can be far off, and in four salts with nearly degenerate d orbitals Fe's Mössbauer splittings were mostly 1.6 to 3 times too large."}, "notes": ["The gradients are for atoms at rest. Vzz is the tensor's principal value of largest size. A coupling is the size of eQVzz/h, for the isotope's tabulated quadrupole moment Q (Stone, IAEA, INDC(NDS)-0833, 2021). The gradients are calculated with harder PAW data than usual, which can change the gradients at elements other than Au by about a tenth.", "Spin–orbit coupling is left out, which can move the gradients at and beside Pt and Au. In our tests it moved some heavy elements' by next to nothing, and Bi's in Bi₂Se₃ by over half.", "The gradient at Pd and Pt is what is left of large parts that cancel. In our repeats of gradients over 0.3 × 10²¹ V/m² that passed our other checks, our DFT code's and VASP's sizes differed by over a quarter at 3 of 36 sites of Pd and 12 of 55 of Pt.", "The gradients are those of the magnetic state, whose order, uneven filling of the orbitals or slight distortion can give a site a gradient or an asymmetry that the structure's symmetry forbids. Where it makes a site's atoms differ, the largest is given. An NQR line leaves out the hyperfine field of that order, which would split it.", "The remaining notes are on the crystal's structure and ground state.", "r²SCAN puts the magnetic metals Cr, Fe and Co too low in energy beside many of their compounds, so one that has been made can seem unstable, most of all where that element is among its competing phases.", "r²SCAN can give a metal moments that are too large, or that the real one lacks, and can choose the wrong order."], "caution": "Some of these results are doubtful; see the notes after them.", "values": {"sites": {"Co": {"Vzz_1e21_V_per_m2": -5.21, "asymmetry": 0.0, "isotope": "59Co", "quadrupole_coupling_size_MHz": 52.9, "highest_NQR_line_MHz": 11.3}, "Pd": {"Vzz_1e21_V_per_m2": 2.24, "asymmetry": 0.0, "isotope": "105Pd", "quadrupole_coupling_size_MHz": 35.7, "highest_NQR_line_MHz": 10.7}}}, "structure": {"cell": {"a": 2.789, "c": 7.648}, "sites": [["Co", "1a", 0, 0, 0], ["Pd", "1b", 0.5, 0.5, 0.2235], ["Pt", "1b", 0.5, 0.5, 0.781], ["Au", "1a", 0, 0, 0.4978]], "relaxed_in": "r²SCAN", "starting_structure": "a calculated one from the Alexandria database"}, "ground_state": {"method": "r²SCAN", "program": "our DFT code", "energy_above_hull_meV_per_atom": 73, "magnetic_order": "antiferromagnetic", "kind_of_order_is_decided_in_this_method": false}, "notes_on_the_results": {"notes": ["By Löwdin's projections, Au's d orbitals hold 9.73 electrons, and dxy + dx²−y² − (dxz + dyz)/2 − dz² is 0.00, with z along the axis of Vzz. These counts move charge from anions to cations, so they compare only between sites with like neighbours, and to about 0.03 electron. A positive imbalance makes Vzz more positive, but uneven p orbitals, which aren't counted, often outweigh it.", "At Co, Pd and Pt, a coarser mesh of k-points may change the gradient by up to a quarter, or by 0.04 × 10²¹ V/m² where it is small.", "The remaining notes are on the crystal's structure and ground state.", "The magnetic order is undecided, since the lowest states are too close to rank with confidence.", "Against the structure on which the magnetic orders were first compared, the lowest one's relaxation strains the crystal by up to 1.8%."]}, "run_times": {"this_property": ["Our DFT code, r²SCAN single point with electric field gradients, 2 runs (8 atoms, spin-polarised, 800 eV cutoff): 78 s (1,536 k-points) and 2.3 min (3,528 k-points) on 16 vCPUs (AMD EPYC).", "Our DFT code, r²SCAN single point (8 atoms, 1,734 k-points, spin-polarised): 81 s on 16 vCPUs (Intel Xeon).", "Together these used 79 vCPU-minutes."]}}